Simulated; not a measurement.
{"formula": "CsAg(BF4)2", "space_group": "R-3", "property": "band gap", "method": {"name": "HSE06, without phonons or spin–orbit coupling, but for the values that name the coupling", "program": "dft"}, "notes": ["Coordinates of k are in the reciprocal axes of the conventional cell."], "structure": {"cell": {"a": 5.204, "c": 24.259}, "sites": [["Cs", "3a", 0, 0, 0], ["Ag", "3b", 0, 0, 0.5], ["B", "6c", 0, 0, 0.2436], ["F", "6c", 0, 0, 0.3017], ["F", "18f", 0.0228, 0.2656, 0.7749]], "relaxed_in": "r²SCAN", "starting_structure": "a calculated one from the Alexandria database"}, "values": {"band_gap_eV": 6.04, "gap_type": "indirect", "valence_top_at": "zone-boundary point k = (0.5, 0, 0.5)", "conduction_bottom_at": "Γ", "least_direct_gap_eV": 6.09, "least_direct_gap_at": "Γ", "band_gap_with_spin_orbit_eV": 5.95}, "ground_state": {"method": "r²SCAN", "program": "dft", "energy_above_hull_meV_per_atom": 16, "band_gap_eV": 4.41, "magnetic_order": "none"}, "notes_on_the_results": {"notes": ["The gap with spin–orbit coupling is HSE06's, less the 0.09 eV that the coupling takes from the gap in r²SCAN on this structure."], "on_the_method": {"known_error": "In our tests on 19 halides to which it gave over 6 eV, HSE06 was 2 eV narrower than the measured gap on average."}}, "run_times": {"this_property": ["HSE06 single point (12 atoms, 32 k-points): 11 s on 16 vCPUs (Intel Xeon).", "r²SCAN+SOC single point with band energies (12 atoms, 49 k-points, with a search for the band edges over many further k-points): 10 s on 16 vCPUs (Intel Xeon).", "Together these used 5.6 vCPU-minutes.", "Of these, the runs added for a study of the band edges with spin–orbit coupling (methods run: r²SCAN+SOC) used 2.7 vCPU-minutes.", "A calculation may also rest on runs that weren't added for it."]}}